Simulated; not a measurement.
{"reaction": "[WO₂Cl(OH)₂(H₂O)]⁻ + e⁻ ⇌ [WOCl(OH)₄]²⁻", "what": "Reduction of W(VI) with 1 × chloride, at a net charge of −1, to W(V), with no proton", "ligand": {"name": "chloride", "as_a_neutral_molecule": "HCl", "SMILES_without_its_movable_protons,_and_with_its_donors_numbered": "[Cl-:1]"}, "about": "An equilibrium in water at 25 °C and infinite dilution, of the sort that decides what wet etches, cleans and polishes dissolve and keep in solution. A complex here has one central atom, and is given in its lowest form found, with whatever number of bound waters that has. Ions and ligands are crossed to fill series, so many of these species would really precipitate, polymerise or react further, or form too slowly to be seen, and none of that is considered.", "series": ["Reduction of M(VI) with 1 × chloride, at a net charge of −1, to M(V), with no proton", "Reduction of W(VI) with 1 × L, at a net charge of −1, to W(V), with no proton", "Reduction of W(VI) with n × chloride, at a net charge of −1, to W(V), with no proton", "Reduction of W(VI) with 1 × chloride, at a net charge of q, to W(V), with no proton"], "method": {"solvent": "There are two models of the water, both inside a continuum. The fuller one gives each solute 12 explicit outer waters, beyond any that are bound to its centre. The other has no outer waters. The continuum has no hydrogen bonds, and hydrates small or highly charged ions too weakly, so without outer waters a reaction that neutralises charge is often too favourable by many powers of ten.", "structures": "The learned potential OrbMol-v2, with a cheap continuum and corrections from DFT, searched the number of bound waters, the donors, the protons' places, the shape and the conformation. The lowest forms were then relaxed in B3LYP-D4 by PySCF, in C-PCM water with SMD's radii, with def2-SVP on H to F, def2-TZVP on heavier atoms (less the main groups' f functions), and diffuse functions on N, chalcogens and halogens. They were ranked by their free energy in ωB97M-V, the main method, less 8 kJ/mol for each bound water, which is our estimate of its gain from outer waters. The lowest was given outer waters, as were any close second and any likely form with one or two more bound waters, which may last only among outer ones. The lowest of those was then taken, by that method and the potential's vibrations, or by DFT's own where those were in doubt. It's used in every method. The model with no outer waters uses the form from which that cluster was begun, which needn't be its own lowest. Except under its clusters, a species is described below as it is with no outer waters.", "outer_waters": "The learned potential searched about 250 arrangements of the outer waters on that form, and B3LYP-D4 relaxed the whole of the likeliest cluster in which the solute keeps its protons and ligands. Its vibrations are from one-sided differences of DFT's forces, less the potential's estimate of their anharmonic error. A solute X has the chemical potential of X(H₂O)₁₂, less that of (H₂O)₁₂ at a twelfth of the liquid's concentration. One minimum so stands for the liquid's many arrangements. Bound waters may come off as it relaxes, which leaves more than 12 outer ones, and those further ones are subtracted at water's own chemical potential. The solute's conformation isn't searched again among the waters, so it may keep an inner hydrogen bond that they would really open. A free ligand, or an ion with only water's ligands, usually has the mean of two or three independent searches. Any CCSD(T) value with outer waters is ωB97M-V's, plus what CCSD(T) changes in the reaction without them, in which each proton is for this counted as H₃O⁺ less H₂O. There is none if a species has another form among the waters.", "free_energies": "All methods share the terms for nuclear motion: a rigid rotor with B3LYP-D4's unscaled harmonic vibrations, from differences of its forces, with Grimme's free-rotor entropy for modes under about 100 cm⁻¹. Small imaginary wavenumbers, which waters' nearly free turns often give, count as real. The terms include the spin's multiplicity and the symmetry number, which for a complex and its clusters is that of its donors on the nearest ideal polyhedron, halved if it's chiral and its ligand isn't. A linear complex has the whole molecule's, if that is larger. Other forms, conformers and orbital degeneracy aren't counted. Solutes are at 1 mol/L, and water is the pure liquid.", "stand_ins": "So it searched again, with a closed-shell element standing in for the centre, for the forms and outer waters of [WO₂Cl(OH)₂(H₂O)]⁻, and for the forms and outer waters of [WOCl(OH)₄]²⁻. DFT relaxed both results with the real element, and the second was taken if it was clearly lower or a new form.", "energies": "Final energies are single points by PySCF, in the def2-TZVPD basis with density fitting, in SMD's continuum of water at 25 °C, with SMD18's radii for Br and I and at least 2 Å for each metal. Elements past Kr have def2's scalar-relativistic core potentials, and there is no other relativity, no spin–orbit coupling and no counterpoise correction. The second continuum is C-PCM, with 1.2 times the van der Waals radii (1.32 Å for H, and at least 2.4 Å for metals) and no surface tensions. The values in a vacuum are on the same structures. There most ions with two or more negative charges don't bind their last electrons, which only the basis holds in. Open shells are unrestricted. Several fillings of the centre's open shell were tried where its levels lie close.", "water": "With outer waters, a water molecule's chemical potential is the step from (H₂O)₁₂ to (H₂O)₁₃, by the means of about 16 searches of each. Without them, it's that of one molecule in the continuum, at 55.34 mol/L.", "protons": "With outer waters, the proton's chemical potential is calculated, as the step from (H₂O)₁₂ to H⁺(H₂O)₁₂. Without them it isn't calculated: its hydration free energy is −1112.5 kJ/mol, which Tissandier and colleagues derived from measurements (as given by Kelly, Cramer and Truhlar, J. Phys. Chem. B 111, 408).", "electrons": "The electron is at the standard hydrogen electrode, with H₂ gas at 1 bar calculated in the same method.", "properties": "Charges, spins and Wiberg's bond orders are of ωB97M-V's orbitals in SMD, in intrinsic atomic orbitals that are built on the free atoms' Hartree–Fock orbitals. The frontier levels are that calculation's too, where the lowest empty one is often a diffuse state, and the dipole is about the centre of mass.", "tests": "Of 464 species that were searched again with twice the starts, 13 came out over 14 kJ/mol lower with outer waters, which is 2.5 powers of ten in a constant, and 13 as much higher. The largest fall was 25 kJ/mol. Of 925 searches of outer waters on ions that had several, 1 ended over 25 kJ/mol above their middle one, or the lower of two. Such a stray is left out, but wouldn't be noticed in a complex with a ligand, which nearly always has only one. In 189 reactions with no outer waters, ωB97M-V/def2-QZVPPD was 2.9 kJ/mol from the main method on average (4.2% of their free energies' mean size). In 189 reactions with no outer waters, ωB97M-V by Psi4 was 0.9 kJ/mol from the main method on average (1.3% of their free energies' mean size).", "runs": "The runs below include those on rival forms, whose warnings needn't apply to the forms that are used."}, "results": [{"model": "with 12 outer waters", "equation": "[WO₂Cl(OH)₂(H₂O)]⁻ + e⁻ ⇌ [WOCl(OH)₄]²⁻", "known_error": "Against 76 potentials that were measured, or follow from measured constants, ωB97M-V's values with 12 outer waters were 0.20 V off on average (34% of their mean size), with a mean error of +0.12. The other methods' average misses were: PBE0-D3(BJ) 0.19, r²SCAN-D4 0.31, CCSD(T) 0.08 (on 12). Between like-charged cases that differ only in the ion or the ligand, the 104 changes were off by 35% of their measured mean size, and 96% of the 83 of 0.2 V or more had the right sign. Within one oxidation state, the 46 changes were off by 14% of their measured mean size, and 100% of the 35 of 0.2 V or more had the right sign. The check of ωB97M-V, whose marks were 0.3 V, 50% and 85%, was passed. For the 4 with this case's charges, the mean error was +0.44. For the 6 with this ligand, the mean error was +0.02, with a standard deviation of 0.19. Too few have this ion to give an error for those.", "scatter": "Independent searches of one solute's outer waters scatter by about 6 kJ/mol, which here is a standard deviation of about 0.08 in the value.", "standard potential against the hydrogen electrode, in V": {"ωB97M-V": -0.87, "PBE0-D3(BJ)": -0.92, "r²SCAN-D4": -1.2}, "agreement": "The 3 methods agree in sign, and span 0.33, or 38% of ωB97M-V's value. They share the structures and the model of the water, whose errors aren't in that spread."}, {"model": "with no outer waters", "equation": "[WO₂Cl(OH)₂(H₂O)]⁻ + e⁻ ⇌ [WOCl(OH)₄]²⁻", "known_error": "Against 76 potentials that were measured, or follow from measured constants, ωB97M-V's values with no outer waters were 0.47 V off on average (83% of their mean size), with a mean error of +0.43. The other methods' average misses were: PBE0-D3(BJ) 0.36, r²SCAN-D4 0.27, LC-ωPBE-D3(BJ) 0.44, CCSD(T) 0.29 (on 12). Between like-charged cases that differ only in the ion or the ligand, the 104 changes were off by 29% of their measured mean size, and 99% of the 83 of 0.2 V or more had the right sign. Within one oxidation state, the 46 changes were off by 18% of their measured mean size, and 100% of the 35 of 0.2 V or more had the right sign. The check of ωB97M-V, whose marks were 0.3 V, 50% and 85%, was missed. For the 4 with this case's charges, the mean error was +0.18. For the 6 with this ligand, the mean error was +0.51, with a standard deviation of 0.38. Too few have this ion to give an error for those.", "standard potential against the hydrogen electrode, in V": {"ωB97M-V": -1.09, "PBE0-D3(BJ)": -1.39, "r²SCAN-D4": -1.59, "LC-ωPBE-D3(BJ)": -1.19}, "agreement": "The 4 methods agree in sign, and span 0.50, or 46% of ωB97M-V's value. They share the structures and the model of the water, whose errors aren't in that spread.", "in_another_continuum": {"ωB97M-V in C-PCM": -1.26}}], "free_energy's_parts_kJ_per_mol, with H₂ as the reductant": {"ωB97M-V energy in a vacuum": 1823.2, "ωB97M-V SMD solvation": -579.5, "the protons' cited hydration": -1112.5, "B3LYP-D4 nuclear motion, with spin and symmetry": -25.7, "total with no outer waters": 105.5, "ωB97M-V change to the model with outer waters": -21.6, "total with 12 outer waters": 83.9}, "species": [{"species": "[WO₂Cl(OH)₂(H₂O)]⁻", "spin": "singlet", "coordination_number": 6, "shape": "distorted octahedral", "opposite_each_other": ["Cl and O", "H₂O and O", "OH and OH"], "bonds_to_the_centre": [{"donor": "Cl", "B3LYP-D4_lengths_Å": [2.648], "ωB97M-V_bond_orders": [0.35]}, {"donor": "O", "B3LYP-D4_lengths_Å": [1.741, 1.741], "ωB97M-V_bond_orders": [1.63, 1.62]}, {"donor": "OH", "B3LYP-D4_lengths_Å": [1.946, 1.948], "ωB97M-V_bond_orders": [0.75, 0.75]}, {"donor": "H₂O", "B3LYP-D4_lengths_Å": [2.444], "ωB97M-V_bond_orders": [0.17]}], "ωB97M-V_charges_e": {"W": 1.99, "Cl": -0.7, "O, on average": -0.74, "H₂O": 0.1, "OH, on average": -0.46}, "most_positive_proton": {"on": "O", "ωB97M-V_charge_e": 0.427, "B3LYP-D4_bond_length_Å": 0.972}, "ωB97M-V_levels_eV": {"highest filled": -10.021, "lowest empty": 0.755}, "ωB97M-V_dipole_D": 7.29, "ωB97M-V_SMD_solvation_energy_kJ_per_mol": -284.1, "B3LYP-D4_zero_point_energy_kJ_per_mol": 150.7, "symmetry_number": 1, "searched": {"relaxations by the learned potential": 528, "constitutions ranked by DFT": 28, "forms that DFT began to relax": 13}, "other_forms": [{"form": "[WO₂Cl(OH)₂]⁻", "spin": "singlet", "shape": "square pyramidal", "donors": {"Cl": 1, "O": 2, "OH": 2}, "free_energy_above_it_with_no_outer_waters_kJ_per_mol": {"ωB97M-V": 1.9, "PBE0-D3(BJ)": -3.2, "r²SCAN-D4": 2.7, "LC-ωPBE-D3(BJ)": -0.6}}, {"form": "[WO₃Cl]⁻", "spin": "singlet", "shape": "tetrahedral", "donors": {"Cl": 1, "O": 3}, "free_energy_above_it_with_no_outer_waters_kJ_per_mol": {"ωB97M-V": 10.4, "PBE0-D3(BJ)": -0.4, "r²SCAN-D4": 11.0, "LC-ωPBE-D3(BJ)": 7.8}}], "B3LYP-D4_harmonic_wavenumbers_cm⁻¹": "74 135 150 152 156 184 195 238 249 261 278 287 312 354 477 568 569 590 684 739 877 951 1593 3738 3785 3788 3812", "B3LYP-D4_atoms_Å": "W 0.000 0.000 0.000; Cl -0.898 2.455 -0.421; O 0.787 0.415 1.496; O -1.175 -0.239 -2.130; O 0.320 -1.699 -0.198; O 1.315 0.640 -1.285; O -1.840 -0.190 0.611; H 1.295 1.585 -1.502; H -1.363 0.626 -2.531; H -2.047 -0.649 -2.006; H -2.382 0.614 0.626", "its_clusters_with_outer_waters": [{"hydrogen_bonds_given_to_the_outer_waters": 4, "hydrogen_bonds_taken_from_them": 9, "ωB97M-V_charge_on_them_e": -0.09, "B3LYP-D4_bonds_to_the_centre_Å": {"Cl": [2.843], "O": [1.751, 1.757], "OH": [1.907, 1.924], "H₂O": [2.269]}, "ωB97M-V_chemical_potential_less_that_with_no_outer_waters_kJ_per_mol": 4.1}], "the_first_cluster's_B3LYP-D4_atoms_Å": "W 0.000 0.000 0.000; Cl -0.158 2.824 0.290; O 0.104 -0.070 1.753; O -0.102 0.593 -2.187; O 0.117 -1.682 -0.472; O 1.820 0.509 -0.360; O -1.883 0.254 -0.162; H 2.257 1.344 -0.046; H 0.233 1.473 -2.484; H -0.942 0.387 -2.685; H -2.330 1.016 -0.608; O 2.184 -2.677 -2.131; H 2.633 -1.844 -2.392; H 1.495 -2.377 -1.501; O 0.866 3.101 -2.677; H 0.564 3.344 -1.776; H 0.380 3.683 -3.282; O 3.145 2.786 0.246; H 3.433 2.888 -0.697; H 2.371 3.366 0.341; O -1.600 -2.709 -2.503; H -1.074 -2.394 -1.739; H -0.915 -3.047 -3.129; O 3.459 1.743 2.877; H 3.513 2.077 1.959; H 2.529 1.940 3.139; O 3.642 2.828 -2.449; H 3.695 1.861 -2.595; H 2.699 3.029 -2.644; O -2.303 -0.258 -3.437; H -2.236 -0.251 -4.403; H -2.119 -1.198 -3.169; O 0.727 2.063 3.415; H 0.453 2.770 2.807; H 0.474 1.249 2.921; O 3.116 -0.026 -2.680; H 2.600 0.172 -1.857; H 2.490 0.139 -3.402; O 2.708 -0.969 2.680; H 1.798 -0.802 2.370; H 3.086 -0.063 2.744; O 0.508 -3.554 -4.110; H 0.607 -2.979 -4.883; H 1.184 -3.228 -3.460; O -2.881 2.518 -1.292; H -2.157 2.994 -0.837; H -3.694 2.851 -0.881"}, {"species": "[WOCl(OH)₄]²⁻", "spin": "doublet", "spins_tried": ["doublet"], "ωB97M-V_⟨S²⟩": 0.755, "coordination_number": 6, "shape": "octahedral", "opposite_each_other": ["Cl and OH", "O and OH", "OH and OH"], "bonds_to_the_centre": [{"donor": "Cl", "B3LYP-D4_lengths_Å": [2.575], "ωB97M-V_bond_orders": [0.43]}, {"donor": "O", "B3LYP-D4_lengths_Å": [1.758], "ωB97M-V_bond_orders": [1.62]}, {"donor": "OH", "B3LYP-D4_lengths_Å": [1.982, 2.024, 2.073, 2.078], "ωB97M-V_bond_orders": [0.69, 0.61, 0.53, 0.56]}], "ωB97M-V_charges_e": {"W": 1.82, "Cl": -0.68, "OH, on average": -0.58, "O": -0.81}, "ωB97M-V_spin_on_the_centre": 0.95, "most_positive_proton": {"on": "O", "ωB97M-V_charge_e": 0.382, "B3LYP-D4_bond_length_Å": 0.971}, "ωB97M-V_levels_eV": {"highest filled": -7.011, "lowest empty": 0.869}, "ωB97M-V_dipole_D": 2.95, "ωB97M-V_SMD_solvation_energy_kJ_per_mol": -863.6, "B3LYP-D4_zero_point_energy_kJ_per_mol": 143.1, "symmetry_number": 1, "searched": {"relaxations by the learned potential": 264, "constitutions ranked by DFT": 13, "forms that DFT began to relax": 14}, "other_forms": [{"form": "[WO₂Cl(OH)₂]²⁻", "spin": "doublet", "shape": "trigonal bipyramidal", "donors": {"Cl": 1, "OH": 2, "O": 2}, "free_energy_above_it_with_no_outer_waters_kJ_per_mol": {"ωB97M-V": 15.9, "PBE0-D3(BJ)": 7.4, "r²SCAN-D4": 12.2, "LC-ωPBE-D3(BJ)": 16.8}}], "B3LYP-D4_harmonic_wavenumbers_cm⁻¹": "95 121 139 162 184 196 205 230 235 250 262 283 326 397 424 456 514 559 626 702 745 774 876 3752 3771 3819 3822", "B3LYP-D4_atoms_Å": "W 0.000 0.000 0.000; Cl 1.035 1.592 1.740; O -0.440 -1.127 -1.570; O -0.984 -0.681 1.289; O 1.635 -1.182 0.165; O -1.575 1.250 -0.524; O 1.083 1.259 -1.240; H -1.205 -0.785 -2.061; H 2.320 -0.819 0.747; H -1.263 1.953 -1.110; H 1.428 2.060 -0.824", "its_clusters_with_outer_waters": [{"hydrogen_bonds_given_to_the_outer_waters": 3, "hydrogen_bonds_taken_from_them": 9, "ωB97M-V_charge_on_them_e": -0.56, "B3LYP-D4_bonds_to_the_centre_Å": {"Cl": [2.62], "O": [1.758], "OH": [1.975, 2.005, 2.051, 2.098]}, "ωB97M-V_chemical_potential_less_that_with_no_outer_waters_kJ_per_mol": -24.6}], "the_first_cluster's_B3LYP-D4_atoms_Å": "W 0.000 0.000 0.000; Cl 1.442 2.182 0.153; O -1.029 -1.661 -0.292; O -0.426 0.358 1.668; O 1.597 -1.172 0.313; O -1.616 0.942 -0.841; O 0.747 0.079 -1.959; H -1.955 -1.493 -0.529; H 2.470 -0.734 0.254; H -1.494 1.887 -1.049; H 0.461 0.834 -2.507; O -0.178 -1.725 -3.711; H 0.374 -1.663 -4.505; H 0.238 -1.102 -3.047; O -0.793 3.627 -1.532; H -0.013 3.461 -0.962; H -1.113 4.510 -1.296; O -2.334 0.119 -3.366; H -1.705 -0.599 -3.588; H -2.119 0.343 -2.425; O -2.880 -3.224 2.247; H -2.918 -2.240 2.349; H -3.493 -3.563 2.915; O -0.336 2.107 -3.847; H -0.527 2.751 -3.133; H -1.096 1.486 -3.819; O 3.255 -0.444 -2.655; H 2.303 -0.235 -2.416; H 3.478 0.174 -3.366; O -2.953 -0.483 2.477; H -3.445 -0.182 1.676; H -2.032 -0.190 2.292; O -4.053 0.367 0.085; H -3.162 0.632 -0.283; H -4.556 1.192 0.153; O 2.509 -5.402 1.293; H 3.265 -5.941 1.017; H 2.374 -4.759 0.550; O -0.404 -3.802 -1.885; H -0.290 -3.250 -2.690; H -0.669 -3.121 -1.221; O 4.078 0.301 -0.141; H 3.919 0.055 -1.085; H 3.505 1.080 -0.011; O 2.120 -3.610 -0.725; H 1.941 -2.716 -0.328; H 1.281 -3.810 -1.201"}], "run_times": ["a search by a learned potential (OrbMol-v2, with a cheap continuum), with single points by B3LYP-D4 in C-PCM water in PySCF, 2 runs (3 to 14 atoms): 18 to 144 s each on 8 vCPUs (AMD EPYC).", "relaxation of the likeliest forms by B3LYP-D4 in C-PCM water, in PySCF, 5 runs (11 atoms): 58 to 385 s each on 8 vCPUs (AMD EPYC).", "a search by a learned potential (OrbMol-v2, with a cheap continuum), with single points and forces by B3LYP-D4 in C-PCM water in PySCF, 2 runs (14 atoms): 180 to 283 s each on 8 vCPUs (AMD EPYC).", "a search by a learned potential (OrbMol-v2, with a cheap continuum and a closed-shell stand-in for the centre), with single points by B3LYP-D4 in C-PCM water in PySCF (14 atoms): 127 s on 8 vCPUs (AMD EPYC).", "a search by a learned potential (OrbMol-v2, with a cheap continuum and a closed-shell stand-in for the centre), with single points and forces by B3LYP-D4 in C-PCM water in PySCF, 2 runs (14 atoms): 150 to 214 s each on 8 vCPUs (AMD EPYC).", "relaxation of the likeliest forms by B3LYP-D4 in C-PCM water, in PySCF (3 atoms): 17 s on 4 vCPUs (AMD EPYC).", "vibrations by B3LYP-D4 in C-PCM water, in PySCF, 6 runs (2 to 11 atoms): 5 to 339 s each on 4 vCPUs (AMD EPYC).", "def2-TZVPD single points in PySCF, in four functionals in SMD water, and in ωB97M-V also in C-PCM and a vacuum, 10 runs (2 to 11 atoms): 5 to 364 s each on 4 vCPUs (AMD EPYC, Intel Xeon).", "a search for forms with more bound waters by a learned potential (OrbMol-v2, with a cheap continuum), with single points by B3LYP-D4 in C-PCM water in PySCF (14 atoms): 27 s on 8 vCPUs (Intel Xeon).", "a search of outer waters by a learned potential (OrbMol-v2, with a cheap continuum), 2 runs (47 atoms): 860 to 926 s each on 32 vCPUs (AMD EPYC).", "relaxation with outer waters by B3LYP-D4 in C-PCM water, in PySCF, 4 runs (47 atoms): 941 to 2,301 s each on 16 vCPUs (AMD EPYC, Intel Xeon).", "a search of outer waters by a learned potential (OrbMol-v2, with a cheap continuum), with a closed-shell stand-in for the centre, 2 runs (47 atoms): 1,227 to 1,461 s each on 32 vCPUs (AMD EPYC).", "vibrations with outer waters by B3LYP-D4 in C-PCM water, in PySCF, 4 runs (47 atoms): 1,590 to 2,039 s each on 32 vCPUs (AMD EPYC).", "def2-TZVPD single points in PySCF, in three functionals in SMD water, 2 runs (47 atoms): 1,039 to 1,266 s each on 16 vCPUs (Intel Xeon).", "vibrations by B3LYP-D4 in C-PCM water, in PySCF (11 atoms): 132 s on 16 vCPUs (AMD EPYC).", "relaxation by B3LYP-D4 in C-PCM water, in PySCF (2 atoms): 17 s on 4 vCPUs (AMD EPYC)."]}